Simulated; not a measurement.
{"formula": "Na2ReF6", "space_group": "P4_2/mnm", "property": "orbital make-up of the electronic states", "method": {"name": "r²SCAN, with Löwdin's projections of the states", "program": "our DFT code", "known_error": "In our tests on 61 crystals, our DFT code and VASP agreed within 0.05 eV on a centre and 1 point on a share nine times in ten, but another choice of orbitals often changes a share by 10 to 60% of itself, and typically moves a centre by 0.1 eV, or by 0.3 for an early metal's d and 0.7 for a metal's p."}, "notes": ["Our DFT code projects the states on free atoms' orbitals, made orthogonal by Löwdin's method, and our own script averages over energy, so counts and shares are approximate.", "A shell's centre is the mean energy of the middle 80% of its filled states, over all its element's atoms, and its marks are the means around their 10% and 90% points. Its count includes its share of the bonds, so a formally empty shell has one too.", "What a shell has below the lowest energy that is counted, as in the 2s bands of N, O and F, is left out, so its count can be short.", "Energies are from the valence-band top, and states are counted down to −12 eV. A shell may have gaps between its marks, so its centre is a mean and needn't be a level. Weight in a distant band can pull a mark far out, and the centre too.", "The shares of the highest filled and the lowest empty state are means over any states that are degenerate with them. Those within 0.3 eV can differ, since a flatter band nearby can outweigh that state.", "The rest of the states lies in shells that aren't named, such as most elements' outer s, or in no orbital, as between the atoms. Most metals' empty p shells aren't projected on, so their neighbours' counts and shares take in part of that weight.", "These states are calculated without spin–orbit coupling, which would split Re 5d.", "The remaining notes are on the crystal's structure and ground state.", "With spin–orbit coupling a gap in r²SCAN is usually too narrow, so it needn't be nearer the real one than the gap without.", "The magnetic orders were compared without spin–orbit coupling, which is strong on Re, and can change which is lowest.", "r²SCAN can choose the wrong magnetic order, or give one to a crystal that really has none."], "caution": "The crystal's structure or ground state is in some doubt; see the notes after the results.", "values": {"filled_shells": {"Re 5d": {"electrons_per_atom": 4.3, "centre_eV": -3.5, "lower_mark_eV": -7.2, "upper_mark_eV": -0.1}, "F 2p": {"electrons_per_atom": 5.6, "centre_eV": -5.15, "lower_mark_eV": -7.0, "upper_mark_eV": -4.1}}, "shares_within_0.3_eV_of_the_valence_band_top_percent": {"Re 5d": 69, "F 2p": 29, "the rest": 2}, "shares_within_0.3_eV_of_the_conduction_band_bottom_percent": {"Re 5d": 82, "F 2p": 16, "the rest": 2}, "shares_of_the_highest_filled_state_percent": {"Re 5d": 68, "F 2p": 31, "the rest": 1}, "shares_of_the_lowest_empty_state_percent": {"Re 5d": 83, "F 2p": 15, "the rest": 2}, "other_spins_edge_below_the_valence_band_top_eV": 3.74, "other_spins_edge_above_the_conduction_band_bottom_eV": 1.51, "top_and_bottom_have_opposite_spins": true}, "structure": {"cell": {"a": 5.007, "c": 10.098}, "sites": [["Na", "4e", 0, 0, 0.3359], ["Re", "2a", 0, 0, 0], ["F", "4f", 0.2773, 0.2773, 0], ["F", "8j", 0.316, 0.316, 0.3545]], "relaxed_in": "r²SCAN", "starting_structure": "a calculated one from the Open Quantum Materials Database"}, "ground_state": {"method": "r²SCAN", "program": "our DFT code", "energy_above_hull_meV_per_atom": 0, "magnetic_order": "ferromagnetic", "kind_of_order_is_decided_in_this_method": false}, "notes_on_the_results": {"notes": ["The remaining notes are on the crystal's structure and ground state.", "The magnetic order is undecided, since the lowest states are too close to rank with confidence.", "Without a U, the gap in r²SCAN of a compound with moments on an open d shell can be several times too narrow."]}, "run_times": {"this_property": ["Our DFT code, r²SCAN single point with density of states (18 atoms, 75 k-points, 726-point k-mesh for the density of states, spin-polarised): 22 s on 16 vCPUs (Intel Xeon)."]}}